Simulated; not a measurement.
{"material": "amorphous SiO₂/largely crystalline HfO₂ with an oxide layer of 50% W and 50% Zr, at 10.9×10¹⁴ cations/cm²", "family": "thinner and thicker dipole layers between amorphous silica and largely crystalline hafnia", "design": {"dopant": "Zr", "codopant": "W", "share": 50, "cations": 12}, "added_cations_1e14_per_cm2": {"W": 5.44, "Zr": 5.44}, "method": "Learned potentials made this structure. NEP89 quenched the two films, and PET-MAD relaxed them, and then, with every mass set to 25 u, melted the middle of the stack at 5000 K, held it at 3200 K for 4.5 ps, cooled it to 1400 K in 9 ps and then to 100 K, and relaxed it. r²SCAN at 500 eV (PAW, Γ point, dipole correction) then relaxed it for up to 12 steps, towards 0.12 eV/Å. Atoms tagged 0 stayed where the potentials put them, and those tagged 2 moved as one body. The undoped stacks' and crystalline oxides' values were calculated beforehand in the DFT code, with the same PAW files. A threshold shift is the vacuum step of a blank, which is the same stack with a layer of HfO₂, less this stack's. The blank's layer has as many cations as this one. What HSE06 adds to the blank is taken from a blank with eight. No cell was tested for whether bonds still join the silica to the hafnia.", "check_against_measurements": "At this dose the method failed its check. With La, Al and Y, mean shifts from the blank were 0.37 V off, where predicting no shift gives 0.29, though the three came out in the measured order. From the stack with no layer, which wasn't the check's zero, they were 0.20 V off. The measured values were interpolated or scaled from other doses, and the other elements and quantities are unchecked at this one. No measured shift was compared for W. No measured shift was compared for Zr.", "limits": "There is no silicon channel, gate metal or fixed charge, and the layer was put at the interface by hand. The potentials have no explicit long-range electrostatics. PET-MAD's energies favour large dipoles more than r²SCAN's do, so it probably exaggerates differences between layers. The slab's free faces can set its gap. The melt's height is fixed by an assumed volume for each oxide, which the added thickness mostly repeats.", "note": "This is one small glass. Its step scatters from glass to glass by 0.6 to 1.2 V, depending on the layer, so only the mean of many is a prediction. A state's shares are as the DFT code divides it among the atoms, and another division would give other shares.", "zero_of_the_shifts": "The blank only adds HfO₂ to HfO₂, which should shift nothing, yet its vacuum step lies 0.41 ± 0.05 V from that of the stack with no layer, for an unknown cause. So the zero of these shifts is unsure by about that much, and those from the blank were mostly more negative than the measured ones. This layer's mean shift is negative from the blank and positive from the stack with no layer, so the calculation doesn't show which way it moves a threshold.", "threshold_shift_of_all_cells_V": {"mean": -0.16, "standard_error": 0.068, "cells": 128, "mean_from_the_stack_with_no_layer": 0.25}, "r2SCAN": {"vacuum_step_hafnia_less_silica_eV": -1.309, "slab_gap_eV": 3.057, "highest_filled_state_shares": {"O": 0.95, "Si": 0.0, "Hf": 0.05, "W": 0.0, "Zr": 0.0}, "lowest_empty_state_shares": {"O": 0.38, "Si": 0.03, "Hf": 0.0, "W": 0.58, "Zr": 0.01}, "threshold_shift_V": -0.434, "largest_force_left_eV_per_angstrom": 0.096, "dopants": {"W": {"effective_coordination_number": 4.52, "oxygen_bond_angstrom": 1.836, "share_of_its_oxygens_on_Si": 0.23, "share_of_its_oxygens_on_Hf": 0.31}, "Zr": {"effective_coordination_number": 5.4, "oxygen_bond_angstrom": 2.083, "share_of_its_oxygens_on_Si": 0.14, "share_of_its_oxygens_on_Hf": 0.54}}, "Si_O_Si_bridges": 43, "oxygens_on_one_Si": 10, "O_O_bonds": 0}, "structure_from_the_learned_potentials": {"cell_angstrom": [10.5, 10.5, 32.0], "elements": "O O O O Si O O Si Si Si O O Si O O O O Si Si O O O O O Si Si O Si O O O O O Si Si Si O Si Si Si Si O O O O O O Si O O O O O O O O O O Si Si Si O O Si O O Si O O O Si O O O O O Hf O O Hf O O O O Hf O O O O O O O Hf O Hf O Hf O O Hf O O Hf Hf Hf Hf O Hf Hf O O Hf O O Hf O O O O O O Hf Hf O Hf O O O O O Hf Hf Hf O O Hf O Hf O O Hf O O O O O W O O O O O O W O O O W O Zr O Zr O O O O W O O W Zr O O O O Zr O Zr O Zr O O O O O W", "tags": "101101000001100010010001011001010111111110001101100101011110111010010001211112222122122111112211122211121112211212122121211121121212222212211222111111111111111111111111111111111111111111", "positions_angstrom": [[1.039, 5.001, 10.78], [8.428, 9.501, 7.614], [2.935, 9.501, 20.963], [10.068, 1.842, 15.7], [6.46, 1.243, 6.138], [5.138, 5.858, 12.842], [7.334, 5.438, 5.855], [0.918, 10.482, 6.652], [5.293, 10.36, 8.382], [8.407, 6.592, 6.313], [3.147, 2.494, 6.221], [7.054, 8.389, 17.895], [7.615, 8.158, 11.438], [2.041, 4.934, 6.191], [6.105, 4.55, 8.104], [6.341, 0.931, 7.73], [5.057, 10.221, 9.974], [0.314, 2.493, 8.464], [7.405, 8.448, 8.31], [1.862, 9.835, 10.38], [0.814, 1.424, 7.374], [8.409, 8.034, 5.482], [5.873, 8.886, 7.921], [4.929, 5.175, 10.348], [0.693, 5.272, 7.059], [5.052, 9.182, 11.238], [5.339, 1.106, 12.128], [3.574, 0.929, 6.266], [9.287, 2.164, 8.858], [5.275, 2.708, 9.893], [3.861, 0.274, 7.742], [2.29, 7.333, 10.47], [2.281, 0.068, 5.754], [0.851, 10.452, 9.334], [1.92, 5.868, 15.28], [10.095, 5.551, 11.394], [6.982, 2.946, 12.087], [1.133, 6.393, 9.869], [8.958, 1.229, 10.159], [4.354, 4.959, 13.935], [2.26, 8.679, 11.407], [7.872, 6.982, 7.805], [10.147, 10.115, 5.703], [5.003, 0.852, 5.468], [6.447, 9.127, 12.09], [10.158, 6.125, 12.918], [0.218, 3.897, 7.723], [6.164, 1.925, 11.009], [1.186, 8.437, 12.573], [9.927, 5.966, 6.288], [1.153, 6.205, 8.286], [3.654, 9.197, 12.063], [7.592, 0.254, 5.477], [10.095, 6.823, 10.345], [3.555, 4.084, 8.231], [7.35, 1.078, 10.274], [1.115, 4.476, 15.39], [9.09, 3.594, 13.698], [8.603, 3.215, 12.217], [6.264, 4.364, 6.473], [5.539, 6.286, 11.336], [9.815, 10.37, 9.908], [7.147, 6.587, 11.474], [4.898, 4.13, 9.145], [9.364, 1.92, 11.592], [6.743, 2.852, 6.023], [3.355, 4.049, 6.606], [1.17, 1.639, 9.613], [0.94, 9.397, 7.856], [4.732, 4.597, 5.917], [8.635, 9.6, 6.005], [7.67, 8.58, 9.886], [4.382, 9.544, 24.717], [8.205, 0.774, 22.731], [4.16, 7.348, 18.949], [2.947, 4.318, 22.817], [9.327, 4.267, 21.308], [7.151, 0.798, 26.477], [1.854, 9.542, 24.511], [0.611, 2.544, 26.099], [7.151, 7.8, 26.488], [5.138, 2.571, 20.962], [7.151, 4.293, 26.483], [4.708, 4.298, 26.525], [10.351, 5.659, 18.653], [4.708, 7.792, 26.528], [4.387, 2.546, 24.712], [0.412, 7.726, 22.545], [2.563, 2.768, 20.704], [8.137, 4.25, 22.937], [9.149, 4.186, 19.224], [7.984, 9.39, 20.724], [5.856, 2.545, 26.106], [9.63, 9.544, 24.72], [4.13, 0.77, 21.101], [0.945, 1.838, 18.504], [6.632, 2.562, 22.461], [4.709, 0.797, 26.528], [7.102, 6.053, 24.528], [5.855, 9.544, 26.109], [7.313, 6.048, 16.274], [5.33, 6.049, 20.959], [7.678, 2.678, 18.741], [0.606, 6.045, 26.102], [1.421, 2.521, 22.435], [4.179, 7.802, 21.105], [5.642, 0.73, 22.596], [3.268, 7.795, 24.996], [5.851, 6.046, 26.109], [0.402, 4.31, 22.713], [2.972, 7.712, 22.828], [8.515, 7.796, 25.01], [5.642, 7.917, 22.55], [7.101, 9.546, 24.524], [6.74, 6.081, 22.449], [4.385, 6.047, 24.709], [9.964, 4.298, 26.53], [2.563, 10.332, 16.718], [1.904, 7.798, 26.475], [9.359, 7.43, 18.867], [9.631, 6.048, 24.716], [1.534, 6.016, 22.398], [6.815, 9.559, 22.402], [2.964, 0.924, 22.768], [3.271, 4.296, 24.994], [8.954, 9.786, 16.63], [5.461, 9.681, 20.569], [1.858, 2.547, 24.511], [5.641, 4.319, 22.72], [1.905, 4.292, 26.468], [4.198, 4.367, 21.195], [3.273, 0.795, 24.994], [8.519, 4.297, 25.008], [9.964, 0.796, 26.528], [9.634, 2.548, 24.716], [0.61, 9.542, 26.101], [10.373, 2.503, 21.037], [8.522, 0.796, 25.006], [1.904, 0.793, 26.465], [8.109, 6.039, 21.036], [1.509, 9.49, 22.38], [1.855, 6.051, 24.515], [9.962, 7.793, 26.532], [7.107, 2.551, 24.522], [2.811, 6.109, 20.794], [4.372, 3.388, 13.61], [9.214, 0.34, 15.225], [8.209, 7.875, 22.848], [8.238, 3.476, 16.879], [0.459, 0.723, 22.653], [4.978, 5.095, 15.47], [2.923, 5.693, 14.036], [4.934, 9.733, 17.835], [2.369, 2.741, 18.715], [6.09, 4.06, 18.029], [8.955, 8.364, 12.312], [8.539, 0.882, 19.161], [4.009, 0.599, 17.175], [1.466, 7.022, 18.755], [8.554, 7.621, 16.99], [10.263, 9.87, 14.149], [9.393, 7.744, 21.072], [3.579, 1.145, 19.094], [2.815, 6.102, 16.664], [7.757, 2.802, 20.819], [8.942, 7.772, 14.904], [10.226, 7.876, 13.652], [3.281, 2.534, 17.148], [4.821, 0.944, 15.515], [2.978, 6.114, 18.513], [9.444, 0.689, 21.059], [3.814, 4.51, 19.084], [1.495, 4.44, 18.447], [8.947, 4.457, 11.238], [4.983, 7.649, 10.658], [5.64, 1.874, 13.98], [0.097, 5.904, 20.787], [9.743, 3.913, 15.541], [7.682, 0.744, 14.433], [6.778, 10.025, 18.918], [0.062, 9.515, 20.84], [9.759, 5.749, 16.753], [6.252, 1.362, 18.19], [0.984, 7.163, 14.924], [6.686, 3.28, 14.986], [6.501, 4.479, 16.357]]}, "structure_after_r2SCAN": {"cell_angstrom": [10.5, 10.5, 32.0], "elements": "O O O O Si O O Si Si Si O O Si O O O O Si Si O O O O O Si Si O Si O O O O O Si Si Si O Si Si Si Si O O O O O O Si O O O O O O O O O O Si Si Si O O Si O O Si O O O Si O O O O O Hf O O Hf O O O O Hf O O O O O O O Hf O Hf O Hf O O Hf O O Hf Hf Hf Hf O Hf Hf O O Hf O O Hf O O O O O O Hf Hf O Hf O O O O O Hf Hf Hf O O Hf O Hf O O Hf O O O O O W O O O O O O W O O O W O Zr O Zr O O O O W O O W Zr O O O O Zr O Zr O Zr O O O O O W", "tags": "101101000001100010010001011001010111111110001101100101011110111010010001211112222122122111112211122211121112211212122121211121121212222212211222111111111111111111111111111111111111111111", "positions_angstrom": [[0.93, 5.059, 10.811], [8.428, 9.501, 7.614], [2.009, 9.68, 20.883], [9.734, 2.006, 15.686], [6.46, 1.243, 6.138], [4.723, 6.008, 12.775], [7.334, 5.438, 5.855], [0.918, 10.482, 6.652], [5.293, 10.36, 8.382], [8.407, 6.592, 6.313], [3.147, 2.494, 6.221], [6.482, 8.884, 17.493], [7.445, 8.183, 11.436], [2.041, 4.934, 6.191], [6.105, 4.55, 8.104], [6.341, 0.931, 7.73], [5.006, 10.263, 9.969], [0.314, 2.493, 8.464], [7.405, 8.448, 8.31], [1.828, 9.846, 10.373], [0.814, 1.424, 7.374], [8.409, 8.034, 5.482], [5.873, 8.886, 7.921], [4.882, 5.179, 10.338], [0.693, 5.272, 7.059], [4.926, 9.214, 11.217], [5.247, 1.163, 12.115], [3.574, 0.929, 6.266], [9.287, 2.164, 8.858], [5.226, 2.689, 9.841], [3.861, 0.274, 7.742], [2.198, 7.352, 10.528], [2.281, 0.068, 5.754], [0.82, 10.47, 9.333], [1.511, 5.923, 15.216], [9.982, 5.65, 11.373], [6.866, 3.026, 11.978], [1.065, 6.422, 9.868], [8.916, 1.252, 10.162], [3.904, 5.027, 13.765], [2.151, 8.709, 11.442], [7.872, 6.982, 7.805], [10.147, 10.115, 5.703], [5.003, 0.852, 5.468], [6.306, 9.168, 12.08], [9.976, 6.259, 12.882], [0.218, 3.897, 7.723], [6.102, 1.925, 10.974], [1.044, 8.54, 12.594], [9.927, 5.966, 6.288], [1.153, 6.205, 8.286], [3.558, 9.213, 12.084], [7.592, 0.254, 5.477], [10.026, 6.891, 10.285], [3.555, 4.084, 8.231], [7.307, 1.068, 10.276], [0.619, 4.605, 15.399], [8.862, 3.702, 13.628], [8.473, 3.316, 12.13], [6.264, 4.364, 6.473], [5.348, 6.345, 11.327], [9.788, 10.398, 9.928], [6.946, 6.628, 11.578], [4.898, 4.13, 9.145], [9.277, 2.016, 11.57], [6.743, 2.852, 6.023], [3.355, 4.049, 6.606], [1.163, 1.65, 9.613], [0.94, 9.397, 7.856], [4.732, 4.597, 5.917], [8.635, 9.6, 6.005], [7.595, 8.559, 9.889], [3.38, 9.721, 24.629], [7.246, 0.957, 22.643], [3.358, 7.545, 18.921], [1.984, 4.487, 22.724], [8.415, 4.451, 21.222], [6.149, 0.974, 26.389], [0.851, 9.719, 24.423], [-0.391, 2.721, 26.011], [6.148, 7.977, 26.401], [4.238, 2.737, 20.895], [6.148, 4.47, 26.395], [3.705, 4.475, 26.438], [9.571, 5.831, 18.584], [3.705, 7.969, 26.44], [3.384, 2.723, 24.624], [-0.543, 7.905, 22.461], [1.689, 2.887, 20.611], [7.189, 4.421, 22.836], [8.312, 4.389, 19.146], [7.071, 9.578, 20.626], [4.854, 2.722, 26.018], [8.627, 9.72, 24.632], [3.211, 0.936, 21.01], [0.163, 2.049, 18.319], [5.712, 2.726, 22.358], [3.707, 0.974, 26.44], [6.1, 6.23, 24.44], [4.852, 9.721, 26.021], [6.693, 6.315, 16.207], [4.414, 6.227, 20.917], [6.922, 2.852, 18.631], [-0.396, 6.222, 26.014], [0.492, 2.696, 22.333], [3.264, 7.995, 21.039], [4.688, 0.895, 22.515], [2.266, 7.971, 24.909], [4.848, 6.222, 26.021], [-0.542, 4.49, 22.618], [2.003, 7.885, 22.734], [7.513, 7.973, 24.922], [4.691, 8.099, 22.492], [6.098, 9.723, 24.436], [5.82, 6.257, 22.364], [3.383, 6.223, 24.621], [8.961, 4.475, 26.442], [1.995, 10.697, 16.353], [0.902, 7.974, 26.387], [8.519, 7.579, 18.774], [8.629, 6.225, 24.628], [0.606, 6.198, 22.297], [5.866, 9.734, 22.303], [2.001, 1.094, 22.674], [2.269, 4.472, 24.906], [8.768, 9.923, 16.581], [4.548, 9.838, 20.486], [0.855, 2.724, 24.423], [4.711, 4.484, 22.651], [0.902, 4.468, 26.38], [3.298, 4.531, 21.147], [2.271, 0.972, 24.906], [7.517, 4.474, 24.921], [8.962, 0.973, 26.44], [8.631, 2.725, 24.628], [-0.393, 9.719, 26.013], [9.478, 2.676, 20.928], [7.519, 0.973, 24.918], [0.902, 0.969, 26.377], [7.203, 6.217, 20.949], [0.565, 9.672, 22.287], [0.853, 6.228, 24.427], [8.96, 7.97, 26.445], [6.104, 2.727, 24.434], [1.909, 6.27, 20.683], [4.019, 3.476, 13.38], [8.961, 0.478, 15.18], [7.25, 8.055, 22.752], [7.625, 3.581, 16.788], [-0.503, 0.9, 22.568], [4.451, 5.158, 15.325], [2.44, 5.684, 13.921], [4.152, 9.923, 17.699], [1.602, 2.905, 18.614], [5.454, 4.268, 17.855], [8.812, 8.454, 12.231], [7.728, 1.041, 19.032], [3.391, 0.894, 17.026], [0.697, 7.173, 18.502], [7.988, 7.885, 16.834], [10.014, 10.03, 14.058], [8.473, 7.923, 20.984], [2.772, 1.301, 18.966], [2.363, 6.153, 16.619], [6.88, 2.953, 20.714], [8.656, 7.939, 14.808], [10.012, 8.031, 13.615], [2.562, 2.78, 17.068], [4.409, 1.313, 15.493], [2.236, 6.261, 18.46], [8.525, 0.871, 20.988], [3.065, 4.65, 19.04], [0.739, 4.624, 18.434], [8.83, 4.565, 11.166], [4.87, 7.702, 10.583], [5.354, 2.074, 13.918], [-0.79, 6.102, 20.698], [9.26, 4.035, 15.518], [7.381, 0.879, 14.483], [5.937, 10.221, 18.8], [-0.852, 9.696, 20.744], [9.132, 5.891, 16.655], [5.402, 1.581, 18.164], [0.667, 7.288, 14.931], [6.358, 3.628, 14.729], [5.992, 4.694, 16.219]]}, "run_times": ["melt and quench of 2 cells with the learned potential PET-MAD, 64 runs (186 atoms): 4,592 to 6,851 s each on 4 vCPUs (AMD EPYC).", "r²SCAN relaxation, 128 runs (186 atoms): 148 to 1,033 s each on 16 vCPUs (AMD EPYC, Intel Xeon).", "HSE06 single point, 4 runs (186 atoms): 611 to 1,264 s each on 16 vCPUs (AMD EPYC, Intel Xeon)."]}